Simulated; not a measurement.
{"formula": "La2O3", "space_group": "Ia-3", "property": "a dopant's or impurity's charge states, levels and formation energy", "of": {"defect": "N on O's site"}, "series": ["Guests on O's site in La2O3 (Ia-3)", "N on O's site in different crystals"], "results": {"r²SCAN": {"method": {"name": "r²SCAN supercell at one k-point, searched from several starting structures in PBEsol, corrected for its size, and set against HSE06's band edges, with the energies of the states that are stable or nearly so from a larger supercell of 160 atoms", "program": "VASP 6.6.1 for the supercells and the alignment of the band edges, and our DFT code for the host's permittivities, gap in HSE06 and competing phases, with our own scripts for the search, the relaxations and the size correction", "known_error": "As it's run here, 23 levels of single acceptors were 0.20 eV from measured ones on average, or 48% of their mean depth, and mostly too deep. It gave no value for 1 more, which may be the harder ones. The tests of the method as it's run here weren't blind: the calculation, and our rules for which values count, were refined after results on those cases had been seen, though nothing was fitted to them. With earlier builds and no larger supercell, a blind test missed our pass mark on 15 acceptors, whose depths were 0.20 eV from measured ones on average (75% of the mean depth), and mostly too large. Formation energies were checked only for 8 interstitial 3d metals in Si, and were 0.43 eV (16%) from measured ones on average, and mostly too low.", "formation_energies": "They are VASP's, all raised by 0.01 eV, which is our DFT code's difference from it on single points at a charge of −1, each with its own elements. That is because VASP's PAW files here are lighter. At a charge of +5 the shifted energy still lies about 0.23 eV above our DFT code's."}, "values": {"host_band_gap_in_HSE06_eV": 4.92, "stable_charges": null, "transition_levels": [{"charges": "+5/+4", "above_valence_band_eV": 0.29, "below_conduction_band_eV": 4.64}, {"charges": "+4/+3", "above_valence_band_eV": null, "below_conduction_band_eV": null}, {"charges": "+3/+2", "above_valence_band_eV": null, "below_conduction_band_eV": null}, {"charges": "+2/0", "above_valence_band_eV": 1.71, "below_conduction_band_eV": 3.21}, {"charges": "0/-1", "above_valence_band_eV": 2.2, "below_conduction_band_eV": 2.73}], "formation_energy_with_fermi_level_at_valence_band_top_eV": {"+5": -4.82, "+4": -4.53, "+3": null, "+2": -1.62, "+1": 0.42, "0": 1.8, "-1": 4.0}, "formation_energy_with_fermi_level_in_mid_gap_eV": 1.54, "growth_for_these_energies": {"favours_the_defect": "most", "chemical_potentials_from_elements_at_0_K_eV": {"N": -1.03, "O": -4.79}, "in_equilibrium_with": ["N₂ gas at 1000 K and 1 bar", "solid LaN from our own calculations"]}, "unpaired_electrons": {"+5": 0, "+4": 1, "+3": 0, "+2": 1, "0": 1, "-1": 0}, "capture_of_a_carrier": {"charge_before": 0, "captures": "electron", "zero_phonon_line_eV": 2.73, "relaxation_energy_eV": 0.91, "mean_phonon_energy_meV": 45, "huang_rhys_factor": 20.2, "classical_barrier_to_nonradiative_capture_eV": 0.91, "emission_peak_if_radiative_eV": 1.82, "emission_width_at_300_K_eV": 0.57}}, "bader_charges": {"method": "Bader's partition of r²SCAN's density in our DFT code, on VASP's structures and spins, in units of e. They are usually much smaller than formal charges.", "by_the_cell's_charge": {"+5": {"guest": 0.42, "atom_that_it_replaces": -1.4, "nearest_neighbours": [{"element": "O", "count": 2, "mean_charge": -0.68, "in_the_perfect_crystal": -1.4}]}, "+4": {"guest": 0.08, "atom_that_it_replaces": -1.4, "nearest_neighbours": [{"element": "O", "count": 2, "mean_charge": -0.84, "in_the_perfect_crystal": -1.4}]}, "+2": {"guest": -0.6, "atom_that_it_replaces": -1.4, "nearest_neighbours": [{"element": "O", "count": 1, "mean_charge": -0.86, "in_the_perfect_crystal": -1.4}]}, "0": {"guest": -1.34, "atom_that_it_replaces": -1.4, "nearest_neighbours": [{"element": "La", "count": 4, "mean_charge": 2.07, "in_the_perfect_crystal": 2.1}]}, "−1": {"guest": -1.76, "atom_that_it_replaces": -1.4, "nearest_neighbours": [{"element": "La", "count": 4, "mean_charge": 2.04, "in_the_perfect_crystal": 2.1}]}}}, "second_code": {"method": "Our DFT code repeated the stable states in r²SCAN as single points on VASP's structures and spins, with its own PAW files and its own energies of the elements. It then searched each for a lower electronic state, with the spin free and the atoms held. The structures, the band edges, any change in a larger supercell and any hydrogen-like estimate are taken from the first calculation, so those aren't checked.", "levels_above_valence_band": {"(+5/+4)": {"VASP_eV": 0.29, "dft_eV": 0.39, "difference_as_percent_of_the_gap": 2.2}, "(+2/0)": {"VASP_eV": 1.71, "dft_eV": 1.74, "difference_as_percent_of_the_gap": 0.6}, "(0/−1)": {"VASP_eV": 2.2, "dft_eV": 2.18, "difference_as_percent_of_the_gap": -0.3}}, "formation_energy_from_the_elements_in_mid_gap": {"VASP_eV": 5.28, "dft_eV": 5.29, "difference_as_percent": 0.2}, "search_by_charge": {"+5": "It found no state more than 0.05 eV lower.", "+4": "It found no state more than 0.05 eV lower.", "+2": "It found no state more than 0.05 eV lower.", "0": "It found no state more than 0.05 eV lower.", "−1": "It found no state more than 0.05 eV lower."}}, "g0w0": {"method": "Our DFT code ran G₀W₀ from r²SCAN, without spin–orbit coupling, on the host's own cell, with a k-mesh of 2×2×2, and on the defect's closed shells, with the supercell's 80 sites and one k-point. A closed shell's quasiparticle gives the level with the atoms held, and our own code corrects that for the cell's size, taking its charge as a point. VASP's energy of the relaxation that follows is added where an electron leaves, and subtracted where one arrives. A level that takes several electrons at once is the mean of its steps. These levels weren't converged in the cell's size or checked against measurements, and a d or f level can depend strongly on the functional from which G₀W₀ starts.", "host's_gap_eV": 5.26, "levels": {"(+5/+4)": {"r²SCAN's_level_as_percent_of_HSE06's_gap": 6, "doubt": "Our DFT code warned of this quasiparticle, or it mixes several of r²SCAN's orbitals.", "G₀W₀'s_level_above_its_valence_band_eV": 0.05, "as_percent_of_its_gap": 1, "steps": [{"from_charge": 5, "to_charge": 4, "G₀W₀'s_level_with_the_atoms_held_eV": 1.34, "change_in_a_larger_supercell_eV": -0.1}]}, "(0/−1)": {"r²SCAN's_level_as_percent_of_HSE06's_gap": 45, "G₀W₀'s_level_above_its_valence_band_eV": 2.43, "as_percent_of_its_gap": 46, "steps": [{"from_charge": -1, "to_charge": 0, "G₀W₀'s_level_with_the_atoms_held_eV": 1.53, "r²SCAN's_relaxation_energy_eV": 0.89, "change_in_a_larger_supercell_eV": 0.01}]}}}}, "HSE06": {"method": {"name": "HSE06 supercell at one k-point, with the atoms relaxed from where r²SCAN left them after a search in PBEsol, and corrected for its size, with r²SCAN's changes of energy in a larger supercell of 160 atoms", "program": "Our DFT code, after the semilocal runs in VASP 6.6.1, with our own scripts for the search, the relaxations and the size correction", "known_error": "As it's run here, 22 levels of single acceptors were 0.12 eV from measured ones on average, or 29% of their mean depth. It gave no value for 2 more, which may be the harder ones. The tests of the method as it's run here weren't blind: the calculation, and our rules for which values count, were refined after results on those cases had been seen, though nothing was fitted to them."}, "values": {"host_band_gap_eV": 4.94, "stable_charges": null, "transition_levels": [{"charges": "+5/+4", "above_valence_band_eV": 0.4, "below_conduction_band_eV": 4.54}, {"charges": "+4/+2", "above_valence_band_eV": null, "below_conduction_band_eV": null}, {"charges": "+2/0", "above_valence_band_eV": 1.88, "below_conduction_band_eV": 3.07}, {"charges": "0/-1", "above_valence_band_eV": 2.21, "below_conduction_band_eV": 2.74}], "capture_of_a_carrier": {"charge_before": 0, "captures": "electron", "zero_phonon_line_eV": 2.74, "relaxation_energy_eV": 0.96, "mean_phonon_energy_meV": 45, "huang_rhys_factor": 21.5, "classical_barrier_to_nonradiative_capture_eV": 0.82, "emission_peak_if_radiative_eV": 1.78, "emission_width_at_300_K_eV": 0.59}}}, "DD-RSH-CAM": {"method": {"name": "DD-RSH-CAM supercell at one k-point, with the atoms relaxed from where r²SCAN left them after a search in PBEsol, and also from where the other hybrid did, and corrected for its size, with r²SCAN's changes of energy in a larger supercell of 160 atoms", "program": "Our DFT code, after the semilocal runs in VASP 6.6.1, with our own scripts for the search, the relaxations and the size correction", "known_error": "As it's run here, 20 levels of single acceptors were 0.53 eV from measured ones on average, or 122% of their mean depth, and mostly too deep. We count that as a miss. It gave no value for 4 more, which may be the harder ones. The tests of the method as it's run here weren't blind: the calculation, and our rules for which values count, were refined after results on those cases had been seen, though nothing was fitted to them."}, "values": {"host_band_gap_eV": 6.22, "stable_charges": null, "transition_levels": [{"charges": "+5/+4", "above_valence_band_eV": 1.3, "below_conduction_band_eV": 4.91}, {"charges": "+4/+2", "above_valence_band_eV": null, "below_conduction_band_eV": null}, {"charges": "+2/0", "above_valence_band_eV": 2.83, "below_conduction_band_eV": 3.39}, {"charges": "0/-1", "above_valence_band_eV": 3.31, "below_conduction_band_eV": 2.9}], "capture_of_a_carrier": {"charge_before": -1, "captures": "hole", "zero_phonon_line_eV": 3.31, "relaxation_energy_eV": 1.06, "mean_phonon_energy_meV": 46, "huang_rhys_factor": 23.1, "emission_peak_if_radiative_eV": 2.25, "emission_width_at_300_K_eV": 0.62}}}}, "formation_energy_from_the_elements_in_mid_gap": {"about": "The guest comes from its element at 0 K, and any atom that it replaces returns to its own, so no compound limits their chemical potentials. The Fermi level is in the middle of HSE06's gap, and each method has its own lowest charge there. The elements have r²SCAN's structures and magnetic orders in each method, but for weak moments and moves worth under 0.05 eV, and any change that r²SCAN found in a larger supercell is added in each. Unless it's noted otherwise, the r²SCAN and rev-vdW-DF2 values are VASP's, shifted by our DFT code's difference from it on single points in r²SCAN. The HSE06 value comes from the same code and supercells as its levels, with no dispersion forces. The rev-vdW-DF2 value comes from single points in VASP on r²SCAN's structures and spins, at each charge within 0.5 eV of the lowest in r²SCAN. HSE06's and rev-vdW-DF2's formation energies haven't been checked against measurements.", "r²SCAN": {"program": "VASP, shifted towards our DFT code", "charge": -1, "energy_eV": 5.29}, "HSE06": {"no_value": "It isn't settled in this method."}, "rev-vdW-DF2": {"program": "VASP, shifted towards our DFT code", "charge": -1, "energy_eV": 5.09}, "agreement": {"on_the_sign": "they agree", "spread_eV": 0.2, "spread_as_percent_of_the_mean_size": 4}}, "explaining_quantities": {"about": "These are for the first supercell, and the charges that came out stable, except those whose energy is only an estimate. Each functional relaxes from the last one's structure, and stops once it's predicted to gain under 8 meV more (16 in r²SCAN, after its first step), so distances may be a few hundredths of an Å off its own minimum, or still the last one's. One k-point can split bonds that should be equal, by as much as 6% for a soft centre in a narrow gap, and so a splitting of that size doesn't show a real distortion. A guest's move off its site may be false too. Orbitals are Kohn–Sham ones at the supercell's one k-point, which misses the band edges, and count from that functional's own valence-band top with no correction for the cell's charge, so they aren't transition levels. The nearest atoms needn't all be bonded.", "host_band_edges_on_r²SCAN's_structure_with_the_mean_potentials_aligned": {"r²SCAN": {"valence_band_top_eV": 0.0, "conduction_band_bottom_eV": 3.9}, "HSE06": {"valence_band_top_eV": -0.68, "conduction_band_bottom_eV": 4.25}}, "host_static_permittivity_in_r²SCAN_principal_values": [17.3, 17.3, 17.3], "r²SCAN": {"moments_and_shares": "within VASP's atomic spheres", "nearest_atoms_of_the_replaced_atom_Å": {"La": [2.42, 2.42, 2.45, 2.5]}, "by_charge": {"+5": {"is_settled": false, "nearest_atoms_Å": {"O": [1.28], "La": [2.95, 3.01]}, "guest_off_its_site_Å": 2.44, "largest_move_of_a_host_atom_Å": 0.73, "the_cell's_moment_μB": 0, "highest_filled_orbital": {"eV": -0.11, "percent_on_the_guest": 0}, "lowest_empty_orbital": {"eV": 0.63, "percent_on_the_guest": 46}}, "+4": {"is_settled": false, "nearest_atoms_Å": {"O": [1.37], "La": [2.82, 2.87]}, "guest_off_its_site_Å": 2.38, "largest_move_of_a_host_atom_Å": 0.66, "the_cell's_moment_μB": 1, "moment_on_the_guest_μB": 0.46, "highest_filled_orbital": {"eV": 0.5, "percent_on_the_guest": 42}, "lowest_empty_orbital": {"eV": 2.53, "percent_on_the_guest": 49}}, "+2": {"is_settled": false, "nearest_atoms_Å": {"La": [2.52, 2.73, 2.75]}, "guest_off_its_site_Å": 1.91, "largest_move_of_a_host_atom_Å": 0.42, "the_cell's_moment_μB": 1, "moment_on_the_guest_μB": 0.47, "highest_filled_orbital": {"eV": 0.98, "percent_on_the_guest": 46}, "lowest_empty_orbital": {"eV": 2.28, "percent_on_the_guest": 49}}, "0": {"is_settled": false, "nearest_atoms_Å": {"La": [2.44, 2.45, 2.53, 2.59]}, "guest_off_its_site_Å": 0.09, "largest_move_of_a_host_atom_Å": 0.08, "the_cell's_moment_μB": 1, "moment_on_the_guest_μB": 0.54, "highest_filled_orbital": {"eV": 0.65, "percent_on_the_guest": 57}, "lowest_empty_orbital": {"eV": 1.94, "percent_on_the_guest": 56}}, "-1": {"is_settled": false, "nearest_atoms_Å": {"La": [2.38, 2.38, 2.4, 2.45]}, "guest_off_its_site_Å": 0.02, "largest_move_of_a_host_atom_Å": 0.06, "the_cell's_moment_μB": 0, "highest_filled_orbital": {"eV": 1.14, "percent_on_the_guest": 56}, "lowest_empty_orbital": {"eV": 4.18, "percent_on_the_guest": 1}}}}, "HSE06": {"moments_and_shares": "Hirshfeld's and Voronoi's, in our DFT code", "nearest_atoms_of_the_replaced_atom_Å": {"La": [2.42, 2.43, 2.45, 2.5]}, "by_charge": {"+5": {"is_settled": false, "nearest_atoms_Å": {"La": [2.95, 3.01]}, "guest_off_its_site_Å": 2.43, "largest_move_of_a_host_atom_Å": 0.76, "the_cell's_moment_μB": 0, "highest_filled_orbital": {"eV": -0.12, "percent_on_the_guest": 0}, "lowest_empty_orbital": {"eV": 2.03, "percent_on_the_guest": 48}}, "+4": {"is_settled": false, "nearest_atoms_Å": {"La": [2.82, 2.89]}, "guest_off_its_site_Å": 2.38, "largest_move_of_a_host_atom_Å": 0.67, "the_cell's_moment_μB": 1, "moment_on_the_guest_μB": 0.55, "highest_filled_orbital": {"eV": 0.5, "percent_on_the_guest": 43}, "lowest_empty_orbital": {"eV": 3.82, "percent_on_the_guest": 49}}, "+2": {"is_settled": false, "nearest_atoms_Å": {"O": [1.37], "La": [2.5, 2.75, 2.76]}, "guest_off_its_site_Å": 1.88, "largest_move_of_a_host_atom_Å": 0.44, "the_cell's_moment_μB": 1, "moment_on_the_guest_μB": 0.62, "highest_filled_orbital": {"eV": 1.1, "percent_on_the_guest": 53}, "lowest_empty_orbital": {"eV": 3.5, "percent_on_the_guest": 54}}, "0": {"is_settled": false, "nearest_atoms_Å": {"La": [2.45, 2.47, 2.51, 2.57]}, "guest_off_its_site_Å": 0.07, "largest_move_of_a_host_atom_Å": 0.08, "the_cell's_moment_μB": 1, "moment_on_the_guest_μB": 0.74, "highest_filled_orbital": {"eV": 0.74, "percent_on_the_guest": 66}, "lowest_empty_orbital": {"eV": 3.04, "percent_on_the_guest": 68}}, "-1": {"is_settled": false, "nearest_atoms_Å": {"La": [2.37, 2.38, 2.39, 2.44]}, "guest_off_its_site_Å": 0.01, "largest_move_of_a_host_atom_Å": 0.07, "the_cell's_moment_μB": 0, "highest_filled_orbital": {"percent_on_the_guest": 67}, "lowest_empty_orbital": {"eV": 5.24, "percent_on_the_guest": 1}}}}, "DD-RSH-CAM": {"moments_and_shares": "Hirshfeld's and Voronoi's, in our DFT code", "nearest_atoms_of_the_replaced_atom_Å": {"La": [2.41, 2.43, 2.45, 2.49]}, "by_charge": {"+5": {"is_settled": false, "nearest_atoms_Å": {"O": [1.23], "La": [2.96, 3.0]}, "guest_off_its_site_Å": 2.43, "largest_move_of_a_host_atom_Å": 0.78, "the_cell's_moment_μB": 0, "highest_filled_orbital": {"eV": -0.11, "percent_on_the_guest": 0}, "lowest_empty_orbital": {"eV": 3.9, "percent_on_the_guest": 48}}, "+4": {"is_settled": false, "nearest_atoms_Å": {"O": [1.34], "La": [2.82, 2.9]}, "guest_off_its_site_Å": 2.38, "largest_move_of_a_host_atom_Å": 0.7, "the_cell's_moment_μB": 1, "moment_on_the_guest_μB": 0.58, "highest_filled_orbital": {"eV": 0.39, "percent_on_the_guest": 42}, "lowest_empty_orbital": {"eV": 5.53, "percent_on_the_guest": 21}}, "+2": {"is_settled": false, "nearest_atoms_Å": {"O": [1.37], "La": [2.5, 2.75, 2.78]}, "guest_off_its_site_Å": 1.9, "largest_move_of_a_host_atom_Å": 0.43, "the_cell's_moment_μB": 1, "moment_on_the_guest_μB": 0.67, "highest_filled_orbital": {"percent_on_the_guest": 56}, "lowest_empty_orbital": {"eV": 5.19, "percent_on_the_guest": 50}}, "0": {"is_settled": false, "nearest_atoms_Å": {"La": [2.48, 2.49, 2.51, 2.57], "O": [3.07, 3.08]}, "guest_off_its_site_Å": 0.07, "largest_move_of_a_host_atom_Å": 0.09, "the_cell's_moment_μB": 1, "moment_on_the_guest_μB": 0.78, "highest_filled_orbital": {"eV": 1.04, "percent_on_the_guest": 69}, "lowest_empty_orbital": {"eV": 4.85, "percent_on_the_guest": 65}}, "-1": {"is_settled": false, "nearest_atoms_Å": {"La": [2.37, 2.38, 2.39, 2.44]}, "guest_off_its_site_Å": 0.02, "largest_move_of_a_host_atom_Å": 0.07, "the_cell's_moment_μB": 0, "highest_filled_orbital": {"eV": 1.51, "percent_on_the_guest": 70}, "lowest_empty_orbital": {"eV": 6.53, "percent_on_the_guest": 1}}}}}, "structure": {"host": {"relaxed_in": "r²SCAN", "relaxed_by": "our DFT code", "cell": {"a": 11.379}, "sites": [["La", "8a", 0, 0, 0], ["La", "24d", 0.2789, 0, 0.25], ["O", "48e", 0.102, 0.1393, 0.6285]], "starting_structure": "a calculated one from the Materials Project"}, "defect_in_r²SCAN": {"supercell_vectors_Å": [[0.0, 0.0, -11.379], [0.0, 11.379, 0.0], [11.379, 0.0, 0.0]], "the_16_nearest_atoms_from_the_guest_by_charge_Å": {"+5, not settled": [["O", -0.6, 0.51, 0.99], ["O", -0.6, -1.02, -0.49], ["La", 0.71, -0.45, -2.83], ["La", 0.73, 2.85, 0.66], ["La", -2.99, -0.32, 0.34], ["O", 2.14, -1.71, -1.34], ["O", 2.15, 1.22, 1.82], ["O", 1.78, -1.88, 1.75], ["La", 3.21, -0.4, 0.39], ["La", 0.74, -3.31, 0.09], ["La", 0.73, -0.32, 3.31], ["O", -0.9, 1.08, -3.66], ["O", -0.45, 3.79, -1.1], ["O", -3.61, 1.15, -1.37], ["O", -0.88, 3.78, 1.93], ["La", -2.23, 2.84, -2.53]], "+4, not settled": [["O", -0.65, 0.46, 1.09], ["O", -0.66, -1.09, -0.5], ["La", 0.61, -0.45, -2.72], ["La", 0.62, 2.71, 0.7], ["La", -2.94, -0.34, 0.34], ["O", 2.12, -1.76, -1.34], ["O", 2.14, 1.16, 1.89], ["La", 3.13, -0.44, 0.41], ["O", 1.77, -1.97, 1.78], ["La", 0.66, -0.38, 3.27], ["La", 0.65, -3.29, 0.09], ["O", -0.49, 3.74, -1.07], ["O", -0.98, 1.06, -3.67], ["O", -3.66, 1.11, -1.37], ["O", -0.95, 3.76, 1.96], ["La", -2.28, 2.81, -2.51]], "+2, not settled": [["O", -0.46, 1.23, 0.36], ["La", 0.44, 0.28, 2.47], ["La", -2.45, 0.52, -1.09], ["La", 0.23, -2.53, -1.06], ["O", -1.32, -1.17, -2.38], ["O", 1.85, -1.37, -2.45], ["O", -1.02, 1.94, -2.57], ["La", 0.47, 3.21, -1.1], ["O", 2.03, 1.7, -2.19], ["La", 3.34, 0.02, -1.09], ["La", 0.4, 0.27, -3.54], ["O", -1.05, -1.43, 3.13], ["O", -3.72, -1.12, 0.13], ["O", -1.08, -3.73, 0.57], ["O", -1.16, 1.66, 3.51], ["O", 2.06, -1.13, 3.44]], "0, not settled": [["La", -1.09, -1.63, -1.45], ["La", -1.13, 1.28, 1.76], ["La", 1.82, 0.95, -1.48], ["La", 1.45, -1.63, 1.39], ["O", 0.4, -0.43, -3.02], ["O", 0.51, -0.13, 3.04], ["O", 0.51, -3.09, -0.28], ["O", 3.16, -0.44, 0.13], ["O", -2.27, 2.53, 0.04], ["O", -2.56, -0.44, 2.69], ["O", -2.67, -0.15, -2.61], ["O", 0.52, 2.64, -2.62], ["O", -2.55, -2.78, 0.14], ["O", 0.38, 2.95, 2.67], ["O", 3.04, 2.63, -0.28], ["O", 0.09, -3.19, 2.79]], "-1, not settled": [["La", 1.65, 0.92, -1.44], ["La", -1.15, 1.23, 1.69], ["La", -1.14, -1.55, -1.43], ["La", 1.33, -1.55, 1.36], ["O", 0.42, -3.09, -0.3], ["O", 0.29, -0.43, -3.09], ["O", 3.11, -0.44, 0.13], ["O", 0.41, -0.13, 3.13], ["O", -2.37, 2.55, 0.02], ["O", 0.41, 2.65, -2.63], ["O", -2.65, -0.44, 2.67], ["O", -2.64, -2.77, 0.14], ["O", -2.78, -0.12, -2.63], ["O", 2.95, 2.64, -0.28], ["O", 0.3, 2.95, 2.67], ["O", -0.02, -3.19, 2.78]]}}}, "notes": {"on all the methods": ["Charges from +5 to −1 were calculated, in a supercell of 80 atoms whose images lie 11.4 Å apart. There, at one mean-value k-point, away from Γ, VASP relaxed 130 defect structures with PBEsol, and then, with r²SCAN, the best at each charge that the defect held. A relaxation stops, often at its first step in the second functional, once it is predicted to gain under 4 meV more in the first or 8 meV in the second (16 after its first step), and that gain is counted. One that runs out of steps may have up to 50 meV left. The size correction (after Kumagai and Oba) uses a static permittivity of 17.3. Of the structures in PBEsol, 60 began from random distortions, at charges of +5, +4, +3, +2, +1, 0 and −1, and 22 of these came to no usable end. Where PBEsol left other forms near the best there, the lowest few were relaxed in r²SCAN too. Last, twelve in PBEsol began from the best structure of a nearby charge. That stage found no clearly lower state that is counted. Since the first supercell's size can decide between close structures, two more of them, at a charge of +5, were relaxed in r²SCAN in a larger one too. No clearly lower state came of that.", "No charge more positive than +5 was calculated, though it may reach one, so a level may be missing, and the formation energy too high.", "At a charge of +4 and +5 it has moved so far that it is really an interstitial beside a vacancy.", "Only the nearest neighbours are listed, so longer bonds may be left out.", "Every value leaves out spin–orbit coupling, which in r²SCAN hardly changes the host's gap.", "The host was relaxed with its symmetry kept. On a coarser k-mesh that both codes took, VASP's gap with the supercell's PAW files differs from our DFT code's in HSE06 by +0.018 eV (+0.4%), and in DD-RSH-CAM by −0.001 eV (+0.0%).", "DD-RSH-CAM's share of exact exchange comes from the electronic permittivity in r²SCAN, and wasn't made self-consistent.", "The search can still miss a lower structure. In 91 settled defects of a random sample, twelve further random starting structures at each charge that they held lowered the least energy at some Fermi level by over 0.1 eV in 11, in r²SCAN's first supercell. The median of those falls was 0.4 eV (17% of the gap), and the largest 1.9 eV. Counting unstable charges too, 27 of 424 states fell by over 0.1 eV. This record's values include no such further random structures.", "To scale any error here, 0.1 eV is 2% of this crystal's gap in HSE06. The tests and other runs of ours that the methods' notes cite mostly used earlier builds of the programs."], "on r²SCAN": ["Aligned by the mean electrostatic potential, HSE06's valence-band top lies 0.67 eV below r²SCAN's, and its conduction-band bottom 0.35 eV above r²SCAN's, whose gap is 3.90 eV with the supercell's settings. Unless it is said below, a deep level stays put while those edges move, so its depth changes by that edge's shift.", "With r²SCAN, VASP also relaxed the states that are stable or nearly so in a larger supercell, of 160 atoms whose images lie 16.1 Å apart, and corrected them likewise. That changed their energies by +0.25 eV at +5, +0.14 eV at +4, +0.05 eV at +3, 0.00 eV at +2, +0.01 eV at +1, 0.00 eV at 0 and +0.01 eV at −1. The results include those changes, while the structures and the relaxation that follows a capture are the first cell's. Any other charge takes the change of the nearest one that was repeated. Counting from the valence-band top, the first cell alone gave (+5/+4) at 0.39 eV; (+4/+2) at 1.53 eV; (+2/0) at 1.71 eV; (0/−1) at 2.18 eV. Not all of that is settled. A still larger cell might move (+5/+4) by up to as much again, either way.", "The level (+2/0) takes more than one electron at once (negative U), and there the charge +1 lies 0.33 eV higher.", "At a charge of −1, it has 4 La at 2.38 to 2.45 Å, where O had 4 La at 2.42 to 2.50 Å. At a charge of 0, with one unpaired electron and 77% of the atoms' spin on one N, it has 4 La at 2.44 to 2.59 Å, where O had 4 La at 2.42 to 2.50 Å.", "At a charge of 0 the defect can capture an electron from the conduction-band bottom, which frees 2.73 eV. The atoms then move, by 2.4 amu^½ Å in mass-weighted distance, and give 0.91 eV to phonons, so the emission peaks at 1.82 eV. Of that relaxation, 0.33 eV is the correction for the cell's size, mostly for the ions' polarisation beyond it. The motion and its forces are only those within the cell. By the forces that set off that motion, the phonons' mean energy is 45 meV, and so the Huang–Rhys factor is 20. That makes the band 0.48 eV wide at half its height in the cold, and 0.57 eV at 300 K. The two states' parabolas cross 0.91 eV up, which is the classical barrier to capture without light. Any error in HSE06's gap passes into these energies. Stiff modes rule the phonons' mean energy, so the Huang–Rhys factor is a lower bound. In our tests of an earlier version of this method in GaN, emission peaks were 0.15 to 0.9 eV too low, or 4 to 26% of its gap.", "Much of the conduction-band bottom lies on La, whose 4f levels r²SCAN misplaces, so the defect's levels are less sure than usual. That near the valence-band top, and at so high a charge, (+5/+4) may not lie in the gap at all, given the error of the correction for the cell's size. At a charge of +5 the correction for the cell's size is 2.3 eV. It takes the charge as a point, and hasn't been tested here at so high a charge, so what rests on that state is less sure than usual.", "The closed shell at a charge of +3 came out unstable beside a stable open one, from whose structure it may not have been started. So a lower form or spin of it may have been missed, and its energy and levels aren't settled.", "These numbers aren't settled, and are only for information. The charges that came out stable are +5, +4, +2, 0 and −1. With the Fermi level at the valence-band top, the formation energy came out at −2.65 eV at a charge of +3. Counted from the valence-band top, the runs put the level (+4/+2) at 1.46 eV.", "N₂ and O₂ are taken as no richer than at 1000 K and 1 bar, and all else is at 0 K. With the Fermi level less than 1.13 eV above the valence-band top, or less than 0.93 eV below the conduction-band bottom, its energy is below zero, so it would form until it had pushed the Fermi level back.", "The size correction reaches 2.3 eV in the first supercell, so the energy at a charge of +5 is less sure. The level (+5/+4) lies inside r²SCAN's own valence band, and would leave the gap if it moved with that edge to HSE06's. By this method, the last hole at a charge of +5 is bound hardly more deeply, if at all, than one that traps itself in the perfect crystal, which gains 0.36 eV with its self-interaction avoided. So it may belong or pass to the host, and that charge may not be stable. Its structure at a charge of +3 isn't described here, and may differ by bonds that are broken or made. HSE06 often makes so wide a gap too narrow, by a few tenths of an eV or, in the widest, by over 2 eV, so levels may lie further from one edge or both than is given, and one just inside the true gap may be missed. The edges' error also passes into the formation energies of charged states, and of those with a shallow or localised carrier.", "The chemical potentials rest on energies at 0 K in r²SCAN, by our DFT code, of the elements, the host and any competing phases, each relaxed within its symmetry and searched for lower magnetic states in small cells. Those phases were picked from lists of known and predicted crystals by earlier calculations and learned potentials' estimates, so one may have been missed. Unmeasured cells that seem to be only the host with a little of the guest weren't counted."], "on HSE06": ["Our DFT code then relaxed the perfect cell and eight of the defect's structures in HSE06, on the same lattice. The perfect cell's atoms moved by up to 0.01 Å, which gained 0.01 eV, and the defect's structures were given the same moves beforehand. The valence-band top and the gap of 4.94 eV are HSE06's by our DFT code for the crystal's own cell, whose atoms were relaxed likewise, but on a k-mesh and with its symmetry kept. That widened the gap by 0.02 eV.", "The study in r²SCAN has these doubts. The closed shell at a charge of +3 came out unstable beside a stable open one, from whose structure it may not have been started. So a lower form or spin of it may have been missed, and its energy and levels aren't settled. The hybrid started only from its structures, so a level beside a charge of +3 isn't settled here either.", "At each structure's end our DFT code searched for a lower electronic state, with the net spin free. The atoms were held in that search, so it can miss a state that is lower only once they have moved. For the states that count it found none more than 0.03 eV lower.", "With r²SCAN, VASP also relaxed the states that are stable or nearly so in a larger supercell, of 160 atoms whose images lie 16.1 Å apart, and corrected them likewise. That changed their energies by +0.25 eV at +5, +0.14 eV at +4, +0.05 eV at +3, 0.00 eV at +2, +0.01 eV at +1, 0.00 eV at 0 and +0.01 eV at −1. HSE06 wasn't run in that cell, and its energies at those charges are given the same changes. A still larger cell might move a level by up to as much again, either way. Any other charge takes the change of the nearest one that was repeated.", "As the Fermi level rises through the gap, the defect's charge seems to go from +5 to +4, then +2, then 0, then −1. (+5/+4) lies 0.40 eV above the valence-band top and 4.54 eV below the conduction-band bottom. (+4/+2) isn't settled, and came out 1.64 eV above the valence-band top and 3.30 eV below the conduction-band bottom. It takes more than one electron at once (negative U), and there the charge +3 lies 0.49 eV higher. (+2/0) lies 1.88 eV above the valence-band top and 3.07 eV below the conduction-band bottom. It takes more than one electron at once (negative U), and there the charge +1 lies 0.36 eV higher. (0/−1) lies 2.21 eV above the valence-band top and 2.74 eV below the conduction-band bottom.", "Counting from the valence-band top, the study from r²SCAN's energies, in HSE06's gap of 4.92 eV on r²SCAN's structure, has (+5/+4) at 0.29 eV; (+4/+2) at 1.46 eV; (+2/0) at 1.71 eV; (0/−1) at 2.20 eV. Not all of that study's levels are settled.", "At a charge of −1, it has 4 La at 2.37 to 2.44 Å, where O had 4 La at 2.42 to 2.50 Å. At a charge of 0, with one unpaired electron and 74% of the atoms' spin on one N, it has 4 La at 2.45 to 2.57 Å, where O had 4 La at 2.42 to 2.50 Å. At a charge of +2, with one unpaired electron and 63% of the atoms' spin on one N, it has 1 O at 1.37 Å and 1 La at 2.50 Å, where O had 4 La at 2.42 to 2.50 Å (of which 3 La are now 2.75 to 4.45 Å away), and lies 1.9 Å off the site.", "The defect's own relaxation in HSE06 gained 0.09 eV at +5, 0.04 eV at +4, 0.02 eV at +3, 0.03 eV at +2, 0.03 eV at +1, 0.01 eV at 0 and 0.01 eV at −1.", "At a charge of 0 the defect can capture an electron from the conduction-band bottom, which frees 2.74 eV. The atoms then move, by 2.6 amu^½ Å in mass-weighted distance, and give 0.96 eV to phonons, so the emission peaks at 1.78 eV. Of that relaxation, 0.34 eV is the correction for the cell's size, mostly for the ions' polarisation beyond it. The motion and its forces are only those within the cell. By the forces that set off that motion, the phonons' mean energy is 45 meV, and so the Huang–Rhys factor is 21. That makes the band 0.49 eV wide at half its height in the cold, and 0.59 eV at 300 K. The two states' parabolas cross 0.82 eV up, which is the classical barrier to capture without light. Any error in HSE06's gap passes into these energies. Stiff modes rule the phonons' mean energy, so the Huang–Rhys factor is a lower bound. This hybrid's light, as it's calculated here, wasn't checked against measurement.", "Much of the conduction-band bottom lies on La, whose 4f levels r²SCAN misplaces, so the defect's levels are less sure than usual. At a charge of +5 the correction for the cell's size is 2.3 eV. It takes the charge as a point, and hasn't been tested here at so high a charge, so what rests on that state is less sure than usual.", "In the study in r²SCAN, the last hole at a charge of +5 is bound hardly more deeply, if at all, than one that traps itself in the perfect crystal, which gains 0.36 eV with its self-interaction avoided. So it may belong or pass to the host, and that charge may not be stable. HSE06 often makes so wide a gap too narrow, by a few tenths of an eV or, in the widest, by over 2 eV, so levels may lie further from one edge or both than is given, and one just inside the true gap may be missed."], "on DD-RSH-CAM": ["Our DFT code then relaxed the perfect cell and nine of the defect's structures in DD-RSH-CAM, on the same lattice. The perfect cell's atoms moved by up to 0.01 Å, which gained 0.02 eV, and the defect's structures were given the same moves beforehand. The valence-band top and the gap of 6.22 eV are DD-RSH-CAM's by our DFT code for the crystal's own cell, whose atoms were relaxed likewise, but on a k-mesh and with its symmetry kept. That widened the gap by 0.03 eV. DD-RSH-CAM's share of exact exchange falls from 100% at short range to 25% at long range, which is the inverse of the crystal's electronic permittivity, and is half way between at 0.4 Å.", "The study in r²SCAN has these doubts. The closed shell at a charge of +3 came out unstable beside a stable open one, from whose structure it may not have been started. So a lower form or spin of it may have been missed, and its energy and levels aren't settled. The hybrid started only from its structures and what those became in the other hybrid, so a level beside a charge of +3 isn't settled here either.", "At each structure's end our DFT code searched for a lower electronic state, with the net spin free. The atoms were held in that search, so it can miss a state that is lower only once they have moved. For the states that count it found none more than 0.03 eV lower.", "At a charge of +1 the defect was also relaxed from the structure and spin that it has in HSE06, which gave no clearly lower state that it holds tightly.", "With r²SCAN, VASP also relaxed the states that are stable or nearly so in a larger supercell, of 160 atoms whose images lie 16.1 Å apart, and corrected them likewise. That changed their energies by +0.25 eV at +5, +0.14 eV at +4, +0.05 eV at +3, 0.00 eV at +2, +0.01 eV at +1, 0.00 eV at 0 and +0.01 eV at −1. DD-RSH-CAM wasn't run in that cell, and its energies at those charges are given the same changes. A still larger cell might move a level by up to as much again, either way. Any other charge takes the change of the nearest one that was repeated.", "As the Fermi level rises through the gap, the defect's charge seems to go from +5 to +4, then +2, then 0, then −1. (+5/+4) lies 1.30 eV above the valence-band top and 4.91 eV below the conduction-band bottom. (+4/+2) isn't settled, and came out 2.64 eV above the valence-band top and 3.58 eV below the conduction-band bottom. It takes more than one electron at once (negative U), and there the charge +3 lies 0.63 eV higher. (+2/0) lies 2.83 eV above the valence-band top and 3.39 eV below the conduction-band bottom. It takes more than one electron at once (negative U), and there the charge +1 lies 0.32 eV higher. (0/−1) lies 3.31 eV above the valence-band top and 2.90 eV below the conduction-band bottom.", "Counting from the valence-band top, the study from r²SCAN's energies, in HSE06's gap of 4.9 eV, has (+5/+4) at 0.29 eV; (+4/+2) at 1.46 eV; (+2/0) at 1.71 eV; (0/−1) at 2.20 eV. That puts (+5/+4) 4.64 eV, (+4/+2) 3.47 eV, (+2/0) 3.22 eV and (0/−1) 2.73 eV below HSE06's conduction-band bottom. Not all of that study's levels are settled.", "At a charge of −1, it has 4 La at 2.37 to 2.44 Å, where O had 4 La at 2.41 to 2.49 Å. At a charge of 0, with one unpaired electron and 77% of the atoms' spin on one N, it has 4 La at 2.48 to 2.57 Å, where O had 4 La at 2.41 to 2.49 Å. At a charge of +2, with one unpaired electron and 67% of the atoms' spin on one N, it has 1 O at 1.37 Å and 1 La at 2.50 Å, where O had 4 La at 2.41 to 2.49 Å (of which 3 La are now 2.78 to 4.46 Å away), and lies 1.9 Å off the site. At a charge of +4, with one unpaired electron and 59% of the atoms' spin on one N, it has 2 O at 1.34 Å, where O had 4 La at 2.41 to 2.49 Å (of which 4 La are now 2.82 to 5.04 Å away), and lies 2.4 Å off the site.", "The defect's own relaxation in DD-RSH-CAM gained 0.28 eV at +5, 0.12 eV at +4, 0.08 eV at +3, 0.06 eV at +2, 0.03 eV at +1, 0.02 eV at 0 and 0.01 eV at −1.", "At a charge of −1 the defect can capture a hole from the valence-band top, which frees 3.31 eV. The atoms then move, by 2.9 amu^½ Å in mass-weighted distance, and give 1.06 eV to phonons, so the emission peaks at 2.25 eV. Of that relaxation, 0.34 eV is the correction for the cell's size, mostly for the ions' polarisation beyond it. The motion and its forces are only those within the cell. By the forces that set off that motion, the phonons' mean energy is 46 meV, and so the Huang–Rhys factor is 23. That makes the band 0.52 eV wide at half its height in the cold, and 0.62 eV at 300 K. The two states' parabolas cross 1.2 eV up, which is the classical barrier to capture without light. Any error in DD-RSH-CAM's gap passes into these energies. Stiff modes rule the phonons' mean energy, so the Huang–Rhys factor is a lower bound. This hybrid's light, as it's calculated here, wasn't checked against measurement.", "Much of the conduction-band bottom lies on La, whose 4f levels r²SCAN misplaces, so the defect's levels are less sure than usual. At a charge of +5 the correction for the cell's size is 2.4 eV. It takes the charge as a point, and hasn't been tested here at so high a charge, so what rests on that state is less sure than usual.", "In the study in r²SCAN, the last hole at a charge of +5 is bound hardly more deeply, if at all, than one that traps itself in the perfect crystal, which gains 0.36 eV with its self-interaction avoided. So it may belong or pass to the host, and that charge may not be stable. In our tests on oxides of Zn, Cd or main-group metals, DD-RSH-CAM's gap was usually wider than the measured one, in nine of them by 0.7 eV on average. So this gap may be too wide, and levels may lie nearer one edge or both than is given."]}, "run_times": ["HSE06 single point, with a search for lower states, in our DFT code (80 atoms): 20 s on one H100.", "HSE06 relaxation, with a search for lower states, in our DFT code, 9 runs (80 atoms): 853 to 6,717 s each on 8 vCPUs (Intel Xeon).", "HSE06 band edges of the host in our DFT code (40 atoms): 65 s on 16 vCPUs (Intel Xeon).", "HSE06 relaxation of the host's own cell in our DFT code (40 atoms): 213 s on 8 vCPUs (Intel Xeon).", "HSE06 band edges of the host in our DFT code (40 atoms): 107 s on 8 vCPUs (AMD EPYC).", "DD-RSH-CAM single point, with a search for lower states, in our DFT code, 2 runs (80 atoms): 868 to 3,235 s each on 8 vCPUs (AMD EPYC, Intel Xeon).", "DD-RSH-CAM relaxation, with a search for lower states, in our DFT code, 10 runs (80 atoms): 1,455 to 14,616 s each on 8 vCPUs (Intel Xeon).", "DD-RSH-CAM band edges of the host in our DFT code (40 atoms): 56 s on 16 vCPUs (AMD EPYC).", "DD-RSH-CAM relaxation of the host's own cell in our DFT code (40 atoms): 200 s on 8 vCPUs (AMD EPYC).", "DD-RSH-CAM band edges of the host in our DFT code (40 atoms): 292 s on 8 vCPUs (Intel Xeon).", "HSE06 single point, with a search for lower states, in our DFT code (80 atoms): 267 s on 8 vCPUs (Intel Xeon).", "HSE06 single point of a reference in our DFT code, 2 runs (2 atoms): 6 to 10 s each on 8 vCPUs (AMD EPYC).", "r²SCAN single point, with a search for lower states, in our DFT code, 6 runs (80 atoms): 99 to 223 s each on 8 vCPUs (AMD EPYC, Intel Xeon).", "r²SCAN single point of a reference in our DFT code, 2 runs (2 atoms): 3 to 9 s each on 8 vCPUs (AMD EPYC).", "G₀W₀ of the host in our DFT code (40 atoms): 53 s on 16 vCPUs (AMD EPYC).", "G₀W₀ of a doped supercell in our DFT code, 3 runs (80 atoms): 175 to 244 s each on 16 vCPUs (Intel Xeon)."]}